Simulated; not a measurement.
{"formula": "La3Cr2AmV2O12", "space_group": "P2", "property": "band gap", "method": {"name": "HSE06, without phonons or spin–orbit coupling", "program": "our DFT code", "known_error": "We have no test on such magnets, and in our tests on four magnetic dioxides of actinides HSE06 missed the measured gap by 0.3 eV on average."}, "notes": ["Whether the gap is direct is judged in the zone of the magnetic cell, which is twice as large as the crystal's primitive cell and folds its bands.", "With americium this gap may depend on the code: in our one test, of its diiodide, VASP's was 0.4 eV narrower than our DFT code's.", "HSE06 can hold up moments and open a false gap in a compound that is really a metal, as many with one d electron or a mixed valence are.", "Spin–orbit coupling, which is left out, splits a partly filled f shell, and may change this gap markedly.", "The remaining notes are on the crystal's structure and ground state.", "Nearly all the compounds of Am from which the hull is built are copies of like elements' compounds, so a missing competing phase is likelier than usual.", "A partly filled 5f shell has several states in r²SCAN, and a calculation can end in one that is up to 0.1 eV per atom above the lowest, with another gap and another ranking of the magnetic orders. An order of the 5f electrons can distort a crystal far more here than it really does: in our tests it strained a cubic one by 3.5%. In our tests against measurement, r²SCAN bound trivalent americium too weakly, by about 0.8 eV for each Am atom, and tetravalent by 0.4. So it can make americium divalent where it really isn't.", "The ground state's moments on americium are the spins alone, without the orbital moments that spin–orbit coupling brings. In trivalent americium, the usual kind, the orbital moment cancels the spin, so americium may really have no moment.", "r²SCAN puts the filled 5f levels of americium too high and the empty ones too low, so the real gap may be much wider than r²SCAN's, as it was by 1.5 to 2 eV in our tests of three dioxides.", "r²SCAN+U can choose the wrong magnetic order, or give one to a crystal that really has none."], "caution": "The crystal's structure or ground state is in some doubt; see the notes after the results.", "values": {"band_gap_eV": 1.95, "gap_type": "indirect", "least_direct_gap_eV": 1.99, "band_gap_with_spin_orbit_eV": null, "sizes_of_the_largest_moments_within_atomic_spheres_μB": {"Am": 5.57, "Cr": 2.38, "V": 1.45}}, "structure": {"cell": {"a": 3.941, "b": 7.788, "c": 7.687, "beta": 90.01}, "sites": [["La", "1a", 0, 0, 0], ["La", "1a", 0, 0.4935, 0], ["La", "1b", 0, 0.9938, 0.5], ["Cr", "2e", 0.4984, 0.2441, 0.7481], ["Am", "1b", 0, 0.4857, 0.5], ["V", "2e", 0.4985, 0.7415, 0.7478], ["O", "1c", 0.5, 0.2961, 0], ["O", "1c", 0.5, 0.6937, 0], ["O", "1d", 0.5, 0.1888, 0.5], ["O", "1d", 0.5, 0.795, 0.5], ["O", "2e", 0.001, 0.741, 0.2502], ["O", "2e", 0.0015, 0.246, 0.2517], ["O", "2e", 0.4945, 0.4899, 0.6919], ["O", "2e", 0.4997, 0.9966, 0.1999]], "relaxed_in": "r²SCAN+U (U = 1 eV on Cr and 1 eV on V)", "starting_structure": "a guess, made by putting other elements into another crystal's structure, with its cell estimated from like compounds, by learned potentials and a fit to DFT's volumes"}, "ground_state": {"method": "r²SCAN+U", "program": "our DFT code", "energy_above_hull_meV_per_atom": 31, "band_gap_eV": 0.41, "band_gap_with_spin_orbit_eV": 0.45, "magnetic_order": "antiferromagnetic"}, "notes_on_the_results": {"notes": ["HSE06 with spin–orbit coupling isn't set up here for magnets. The change that the coupling makes in r²SCAN+U would leave a gap of 1.99 eV, but what it does to this partly filled shell there needn't hold in HSE06.", "The remaining notes are on the crystal's structure and ground state.", "The crystal's structure is within 0.1 Å of space group Pmm2.", "The crystal's relaxation began in space group Pmm2 with 20 atoms in the primitive cell, and didn't keep that symmetry.", "The ground state's band edges weren't searched for again with spin–orbit coupling, so its gap with that may be too wide."]}, "run_times": {"this_property": ["Our DFT code, HSE06 single point with band energies, 2 runs (40 atoms, 3×3×3 k-mesh, bands at 9 k-points, spin-polarised): 32 to 42 min each on 32 vCPUs (Intel Xeon).", "Our DFT code, PBEsol+U single point, 2 runs (40 atoms, 8 k-points, spin-polarised): 54 s to 4.1 min each on 4 vCPUs (Intel Xeon).", "Our DFT code, PBEsol+U single point (40 atoms, 8 k-points, spin-polarised): 1.9 min on 16 vCPUs (Intel Xeon).", "Our DFT code, PBEsol+U search for the lowest filling of the orbitals (40 atoms, 8 k-points, spin-polarised, light settings): 2.0 min on 16 vCPUs (Intel Xeon).", "Together these used 41 vCPU-hours."]}}